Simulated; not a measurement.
{"formula": "SrYCr2O8", "space_group": "F222", "property": "effective masses", "method": {"name": "r²SCAN+U without spin–orbit coupling or phonons, as the bare bands' conductivity masses, averaged over each edge's carriers at 300 K", "program": "The DFT code and BoltzTraP2 26.3.1"}, "notes": ["A carrier's mass is the harmonic mean over directions.", "The distance to the next band is the least at one k-point, among the states within 0.1 eV of the edge.", "A density-of-states mass is that of one band with both spins which would hold as many carriers.", "The moments are held in their order, which a real crystal may have lost at 300 K. Another order, even of nearly the same energy, can halve or double a heavy mass.", "Values are capped at 50 mₑ. A heavier mass is only rough, and the interpolation's noise can make it far too light.", "These masses can depend strongly on the U, and with the same U two codes differed by a quarter in one of our tests. Real carriers in such a crystal may hop as small polarons, which are left out.", "Coordinates of k are in the reciprocal axes of the conventional cell.", "The remaining notes are on the crystal's structure and ground state.", "r²SCAN+U can choose the wrong magnetic order, or give one to a crystal that really has none.", "With a U, an order of the d orbitals can distort a crystal far more than it really does."], "caution": "Some of these results are doubtful; see the notes after them.", "structure": {"cell": {"a": 6.352, "b": 10.223, "c": 10.354}, "sites": [["Sr", "4a", 0, 0, 0], ["Y", "4c", 0.25, 0.25, 0.25], ["Cr", "4b", 0, 0, 0.5], ["Cr", "4d", 0.25, 0.25, 0.75], ["O", "16k", 0.0855, 0.1632, 0.8364], ["O", "16k", 0.158, 0.0928, 0.404]], "relaxed_in": "r²SCAN+U (U = 1 eV on Cr)", "starting_structure": "a calculated one from the Alexandria database"}, "values": {"electron_mass_mₑ": 3.3, "electron_masses_by_direction_mₑ": {"along a": 2.6, "along b": 2.8, "along c": 5.7}, "electron_density_of_states_mass_mₑ": 2.4, "effective_density_of_conduction_states_at_300_K_per_cm3": 9.1e+19, "conduction_bottom_at": "Γ", "distance_to_the_next_conduction_band_of_its_spin_eV": 0.2, "distance_to_the_conduction_bottom_of_the_other_spin_eV": 0.17, "hole_mass_mₑ": 8.6, "hole_masses_by_direction_mₑ": {"along a": 5.2, "along c": 6.7, "along b": "over 50"}, "hole_density_of_states_mass_mₑ": 12, "effective_density_of_valence_states_at_300_K_per_cm3": 1e+21, "valence_top_at": "near k = (0.33, 0, 1)", "distance_to_the_next_valence_band_of_its_spin_eV": 2.16, "distance_to_the_valence_top_of_the_other_spin_eV": 2.15}, "ground_state": {"method": "r²SCAN+U", "program": "dft", "energy_above_hull_meV_per_atom": 54, "magnetic_order": "ferromagnetic", "kind_of_order_is_decided_in_this_method": false}, "notes_on_the_results": {"notes": ["Holes, whose edge lies at a point near k = (0.33, 0, 1): 5.17 mₑ along a, 6.71 along c and 130 along b, with a harmonic mean of 8.56. Their density-of-states mass, that of one band with both spins which would hold as many carriers as all their valleys do, is 11.8 mₑ. At the edge's own wavevector, the next band of its spin lies 2.35 eV lower. Among the states within 0.1 eV of the edge, that vertical distance falls to about 2.16 eV. The other spin's edge lies about 2.15 eV lower.", "The gap of these bands, 0.11 eV, is well under HSE06's, 1.48, but HSE06 can overstate the gaps of such compounds, so either may be the nearer.", "The real crystal may be a metal, without these band edges.", "The remaining notes are on the crystal's structure and ground state.", "The crystal's structure is within 0.1 Å of space group I-4m2.", "The crystal's relaxation began in space group I-4m2 with 12 atoms in the primitive cell, and didn't keep that symmetry.", "The magnetic order is undecided, since the lowest states are too close to rank with confidence.", "In our tests on oxides of tetravalent or pentavalent Cr, so narrow a gap in r²SCAN with a U was typically a quarter of HSE06's. So it may be several times too narrow, though the only one that we could set against measurement was too wide."], "on_the_method": {"known_error": "We have no test on magnets or on bands as narrow as its electrons' and holes', whose masses depend strongly on the functional and the U, and whose real carriers often hop as small polarons."}}, "run_times": {"this_property": ["r²SCAN+U single point with band energies, 4 runs (12 atoms, 6×6×6 k-mesh, spin-polarised): from 17 s (bands at 64 k-points) to 38 s (bands at 320 k-points) on 16 vCPUs (AMD EPYC), summing to 1.9 min.", "r²SCAN+U single point with band energies (12 atoms, 6×6×6 k-mesh, bands at 1 k-point, spin-polarised): 43 s on 4 vCPUs (AMD EPYC).", "BoltzTraP2, band interpolation and Boltzmann transport (12 atoms, 5 bands, 317 irreducible k-points): 6 s on 4 vCPUs (Intel Xeon).", "Together these used 34 vCPU-minutes."]}}